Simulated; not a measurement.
{"series": "Binding of C₂H₃O₂⁻, to give M(III) with 1 × acetate, at a net charge of +2", "what_changes": "the element M", "about": "These values are gathered from the members' own records, and the series may have further members that aren't given here. A pair of members is compared in the methods that have both. The methods disagree on it if two put it in opposite orders, each by more than any stated margin, and it's otherwise too close to tell if one is within that margin. Signs are counted likewise. A percentage is null where the mean size is within the margin. Agreement between methods doesn't show that they're right.", "quantities": [{"quantity": "log₁₀ K of binding, with 12 outer waters", "methods_and_checks": ["Single points in def2-TZVPD and SMD water, with any CCSD(T) in a local approximation (DLPNO) and near its basis limit, on B3LYP-D4's structures and vibrations of the lowest forms that a learned potential proposed, at 25 °C. Any CCSD(T) has ωB97M-V's outer waters. All methods share their arrangements, which scatter by about 6 kJ/mol a solute, so small differences between members may be chance. Against 553 binding constants that were measured, or follow from measured constants, ωB97M-V's values with 12 outer waters were 2.5 powers of ten off on average (50% of their mean size), with a mean error of +1.8. The other methods' average misses were: PBE0-D3(BJ) 3.3, r²SCAN-D4 2.9, CCSD(T) 2.5 (on 131). Between like-charged cases that differ only in the ion or the ligand, the 2741 changes were off by 67% of their measured mean size, and 92% of the 1754 of a power of ten or more had the right sign. Within one oxidation state, the 2708 changes were off by 67% of their measured mean size, and 92% of the 1736 of a power of ten or more had the right sign. The check of ωB97M-V, whose marks were 2 powers of ten, 50% and 85%, was missed."], "members": [{"member": "Al", "note": "[Al(H₂O)₆]³⁺ + C₂H₃O₂⁻ ⇌ [Al(C₂H₃O₂)(H₂O)₅]²⁺ + H₂O.", "ωB97M-V": 3.9, "PBE0-D3(BJ)": 4.2, "r²SCAN-D4": 3.5, "CCSD(T)": 3.9}, {"member": "Ti", "note": "[Ti(H₂O)₆]³⁺ + C₂H₃O₂⁻ ⇌ [Ti(C₂H₃O₂)(H₂O)₅]²⁺ + H₂O.", "ωB97M-V": 4.3, "PBE0-D3(BJ)": 2.6, "r²SCAN-D4": 4.1}, {"member": "V", "note": "[V(H₂O)₆]³⁺ + C₂H₃O₂⁻ ⇌ [V(C₂H₄O₂)(OH)(H₂O)₄]²⁺ + H₂O.", "ωB97M-V": 2.4, "PBE0-D3(BJ)": 3.1, "r²SCAN-D4": 3.7}, {"member": "Cr", "note": "[Cr(H₂O)₆]³⁺ + C₂H₃O₂⁻ ⇌ [Cr(C₂H₃O₂)(H₂O)₅]²⁺ + H₂O.", "ωB97M-V": 5.5, "PBE0-D3(BJ)": 5.1, "r²SCAN-D4": 5.2}, {"member": "Mn", "note": "[Mn(H₂O)₆]³⁺ + C₂H₃O₂⁻ ⇌ [Mn(C₂H₃O₂)(H₂O)₅]²⁺ + H₂O.", "ωB97M-V": 7.4, "PBE0-D3(BJ)": 6.9, "r²SCAN-D4": 6.9}, {"member": "Fe", "note": "[Fe(H₂O)₆]³⁺ + C₂H₃O₂⁻ ⇌ [Fe(C₂H₃O₂)(H₂O)₅]²⁺ + H₂O.", "ωB97M-V": 3.1, "PBE0-D3(BJ)": 4.0, "r²SCAN-D4": 3.7}, {"member": "Co", "note": "[Co(H₂O)₆]³⁺ + C₂H₃O₂⁻ ⇌ [Co(C₂H₃O₂)(H₂O)₅]²⁺ + H₂O. Its record lists a doubt.", "ωB97M-V": 5.0, "PBE0-D3(BJ)": 5.3, "r²SCAN-D4": 5.8, "CCSD(T)": 6.9}, {"member": "Ga", "note": "[Ga(H₂O)₆]³⁺ + C₂H₃O₂⁻ ⇌ [Ga(C₂H₃O₂)(H₂O)₅]²⁺ + H₂O. Its record lists a doubt.", "ωB97M-V": 4.5, "PBE0-D3(BJ)": 5.3, "r²SCAN-D4": 4.8, "CCSD(T)": 5.3}, {"member": "Y", "note": "[Y(H₂O)₈]³⁺ + C₂H₃O₂⁻ ⇌ [Y(C₂H₃O₂)(H₂O)₆]²⁺ + 2 H₂O.", "ωB97M-V": 4.4, "PBE0-D3(BJ)": 6.3, "r²SCAN-D4": 4.9, "CCSD(T)": 5.5}, {"member": "Mo", "note": "[Mo(H₂O)₆]³⁺ + C₂H₃O₂⁻ ⇌ [Mo(C₂H₃O₂)(H₂O)₅]²⁺ + H₂O.", "ωB97M-V": 6.6, "PBE0-D3(BJ)": 8.1, "r²SCAN-D4": 7.5}, {"member": "Ru", "note": "[Ru(H₂O)₆]³⁺ + C₂H₃O₂⁻ ⇌ [Ru(C₂H₃O₂)(H₂O)₅]²⁺ + H₂O. Its record lists a doubt.", "ωB97M-V": 5.4, "PBE0-D3(BJ)": 5.4, "r²SCAN-D4": 5.5}, {"member": "Rh", "note": "[Rh(H₂O)₆]³⁺ + C₂H₃O₂⁻ ⇌ [Rh(C₂H₃O₂)(H₂O)₅]²⁺ + H₂O.", "ωB97M-V": 5.7, "PBE0-D3(BJ)": 5.9, "r²SCAN-D4": 5.9, "CCSD(T)": 7.4}, {"member": "In", "note": "[In(H₂O)₆]³⁺ + C₂H₃O₂⁻ ⇌ [In(C₂H₃O₂)(H₂O)₅]²⁺ + H₂O.", "ωB97M-V": 5.1, "PBE0-D3(BJ)": 3.7, "r²SCAN-D4": 5.1}, {"member": "La", "note": "[La(H₂O)₉]³⁺ + C₂H₃O₂⁻ ⇌ [La(C₂H₃O₂)(H₂O)₈]²⁺ + H₂O.", "ωB97M-V": 1.2, "PBE0-D3(BJ)": 2.6, "r²SCAN-D4": 1.8}, {"member": "Ce", "note": "[Ce(H₂O)₈]³⁺ + C₂H₃O₂⁻ ⇌ [Ce(C₂H₃O₂)(H₂O)₇]²⁺ + H₂O.", "ωB97M-V": 2.9, "PBE0-D3(BJ)": 1.6, "r²SCAN-D4": 3.0}, {"member": "Ir", "note": "[Ir(H₂O)₆]³⁺ + C₂H₃O₂⁻ ⇌ [Ir(C₂H₃O₂)(H₂O)₅]²⁺ + H₂O.", "ωB97M-V": 5.9, "PBE0-D3(BJ)": 6.9, "r²SCAN-D4": 6.6, "CCSD(T)": 7.3}, {"member": "Au", "note": "[Au(H₂O)₄]³⁺ + C₂H₃O₂⁻ ⇌ [Au(C₂H₃O₂)(H₂O)₃]²⁺ + H₂O.", "ωB97M-V": 4.8, "PBE0-D3(BJ)": 5.3, "r²SCAN-D4": 4.6}, {"member": "Bi", "note": "[Bi(H₂O)₈]³⁺ + C₂H₃O₂⁻ ⇌ [Bi(C₂H₃O₂)(H₂O)₆]²⁺ + 2 H₂O. Its record lists a doubt.", "ωB97M-V": 4.3, "PBE0-D3(BJ)": 5.1, "r²SCAN-D4": 4.3, "CCSD(T)": 6.6}], "agreement": {"margin": 0.5, "all methods": {"on_each_member's_sign": {"agree": 18, "disagree": 0}, "on_each_pair's_order": {"agree": 95, "disagree": 11, "too_close_to_tell": 47}}, "PBE0-D3(BJ) against ωB97M-V": {"on_each_member's_sign": {"agree": 18, "disagree": 0}, "on_each_pair's_order": {"agree": 100, "disagree": 9, "too_close_to_tell": 44}, "mean_difference": 0.278, "mean_absolute_difference_as_percent_of_the_mean_size": 18.9, "mean_absolute_difference_in_changes_between_members_as_percent_of_their_mean_size": 67.4}, "r²SCAN-D4 against ωB97M-V": {"on_each_member's_sign": {"agree": 18, "disagree": 0}, "on_each_pair's_order": {"agree": 111, "disagree": 1, "too_close_to_tell": 41}, "mean_difference": 0.25, "mean_absolute_difference_as_percent_of_the_mean_size": 9.3, "mean_absolute_difference_in_changes_between_members_as_percent_of_their_mean_size": 33.6}, "CCSD(T) against ωB97M-V": {"on_each_member's_sign": {"agree": 7, "disagree": 0}, "on_each_pair's_order": {"agree": 11, "disagree": 0, "too_close_to_tell": 10}, "mean_difference": 1.31, "mean_absolute_difference_as_percent_of_the_mean_size": 27.3, "mean_absolute_difference_in_changes_between_members_as_percent_of_their_mean_size": 103.2}}}, {"quantity": "log₁₀ K of binding, with no outer waters", "methods_and_checks": ["Single points in def2-TZVPD and SMD water, with any CCSD(T) in a local approximation (DLPNO) and near its basis limit, on B3LYP-D4's structures and vibrations of the lowest forms that a learned potential proposed, at 25 °C. Each species' form was chosen by ωB97M-V, allowing for outer waters, and so needn't be its lowest without them, or in another method. Against 553 binding constants that were measured, or follow from measured constants, ωB97M-V's values with no outer waters were 9.3 powers of ten off on average (185% of their mean size), with a mean error of +9.3. The other methods' average misses were: PBE0-D3(BJ) 10.0, r²SCAN-D4 10.1, LC-ωPBE-D3(BJ) 10.4, CCSD(T) 9.1 (on 188). Between like-charged cases that differ only in the ion or the ligand, the 2741 changes were off by 121% of their measured mean size, and 93% of the 1754 of a power of ten or more had the right sign. Within one oxidation state, the 2708 changes were off by 120% of their measured mean size, and 93% of the 1736 of a power of ten or more had the right sign. The check of ωB97M-V, whose marks were 2 powers of ten, 50% and 85%, was missed."], "members": [{"member": "Al", "note": "[Al(H₂O)₆]³⁺ + C₂H₃O₂⁻ ⇌ [Al(C₂H₃O₂)(H₂O)₅]²⁺ + H₂O.", "ωB97M-V": 13.7, "PBE0-D3(BJ)": 14.3, "r²SCAN-D4": 14.4, "LC-ωPBE-D3(BJ)": 13.8, "CCSD(T)": 13.7}, {"member": "Ti", "note": "[Ti(H₂O)₆]³⁺ + C₂H₃O₂⁻ ⇌ [Ti(C₂H₃O₂)(H₂O)₅]²⁺ + H₂O.", "ωB97M-V": 14.6, "PBE0-D3(BJ)": 14.2, "r²SCAN-D4": 16.2, "LC-ωPBE-D3(BJ)": 13.8}, {"member": "V", "note": "[V(H₂O)₆]³⁺ + C₂H₃O₂⁻ ⇌ [V(C₂H₄O₂)(OH)(H₂O)₄]²⁺ + H₂O.", "ωB97M-V": 14.9, "PBE0-D3(BJ)": 15.9, "r²SCAN-D4": 17.2, "LC-ωPBE-D3(BJ)": 15.0}, {"member": "Cr", "note": "[Cr(H₂O)₆]³⁺ + C₂H₃O₂⁻ ⇌ [Cr(C₂H₃O₂)(H₂O)₅]²⁺ + H₂O.", "ωB97M-V": 15.3, "PBE0-D3(BJ)": 16.3, "r²SCAN-D4": 17.1, "LC-ωPBE-D3(BJ)": 15.6}, {"member": "Mn", "note": "[Mn(H₂O)₆]³⁺ + C₂H₃O₂⁻ ⇌ [Mn(C₂H₃O₂)(H₂O)₅]²⁺ + H₂O.", "ωB97M-V": 18.9, "PBE0-D3(BJ)": 20.0, "r²SCAN-D4": 21.1, "LC-ωPBE-D3(BJ)": 19.1}, {"member": "Fe", "note": "[Fe(H₂O)₆]³⁺ + C₂H₃O₂⁻ ⇌ [Fe(C₂H₃O₂)(H₂O)₅]²⁺ + H₂O.", "ωB97M-V": 15.6, "PBE0-D3(BJ)": 16.6, "r²SCAN-D4": 17.9, "LC-ωPBE-D3(BJ)": 15.8}, {"member": "Co", "note": "[Co(H₂O)₆]³⁺ + C₂H₃O₂⁻ ⇌ [Co(C₂H₃O₂)(H₂O)₅]²⁺ + H₂O. Its record lists a doubt.", "ωB97M-V": 17.3, "PBE0-D3(BJ)": 18.5, "r²SCAN-D4": 19.6, "LC-ωPBE-D3(BJ)": 17.7, "CCSD(T)": 19.2}, {"member": "Ga", "note": "[Ga(H₂O)₆]³⁺ + C₂H₃O₂⁻ ⇌ [Ga(C₂H₃O₂)(H₂O)₅]²⁺ + H₂O. Its record lists a doubt.", "ωB97M-V": 14.3, "PBE0-D3(BJ)": 14.9, "r²SCAN-D4": 15.3, "LC-ωPBE-D3(BJ)": 14.4, "CCSD(T)": 15.1}, {"member": "Y", "note": "[Y(H₂O)₈]³⁺ + C₂H₃O₂⁻ ⇌ [Y(C₂H₃O₂)(H₂O)₆]²⁺ + 2 H₂O.", "ωB97M-V": 8.0, "PBE0-D3(BJ)": 7.9, "r²SCAN-D4": 8.1, "LC-ωPBE-D3(BJ)": 8.1, "CCSD(T)": 9.1}, {"member": "Mo", "note": "[Mo(H₂O)₆]³⁺ + C₂H₃O₂⁻ ⇌ [Mo(C₂H₃O₂)(H₂O)₅]²⁺ + H₂O.", "ωB97M-V": 13.6, "PBE0-D3(BJ)": 14.7, "r²SCAN-D4": 15.2, "LC-ωPBE-D3(BJ)": 13.6}, {"member": "Ru", "note": "[Ru(H₂O)₆]³⁺ + C₂H₃O₂⁻ ⇌ [Ru(C₂H₃O₂)(H₂O)₅]²⁺ + H₂O. Its record lists a doubt.", "ωB97M-V": 16.5, "PBE0-D3(BJ)": 17.4, "r²SCAN-D4": 18.5, "LC-ωPBE-D3(BJ)": 16.3}, {"member": "Rh", "note": "[Rh(H₂O)₆]³⁺ + C₂H₃O₂⁻ ⇌ [Rh(C₂H₃O₂)(H₂O)₅]²⁺ + H₂O.", "ωB97M-V": 17.4, "PBE0-D3(BJ)": 18.7, "r²SCAN-D4": 19.8, "LC-ωPBE-D3(BJ)": 17.6, "CCSD(T)": 19.2}, {"member": "In", "note": "[In(H₂O)₆]³⁺ + C₂H₃O₂⁻ ⇌ [In(C₂H₃O₂)(H₂O)₅]²⁺ + H₂O.", "ωB97M-V": 12.7, "PBE0-D3(BJ)": 13.3, "r²SCAN-D4": 13.8, "LC-ωPBE-D3(BJ)": 12.6, "CCSD(T)": 13.5}, {"member": "La", "note": "[La(H₂O)₉]³⁺ + C₂H₃O₂⁻ ⇌ [La(C₂H₃O₂)(H₂O)₈]²⁺ + H₂O.", "ωB97M-V": 5.6, "PBE0-D3(BJ)": 5.9, "r²SCAN-D4": 6.4, "LC-ωPBE-D3(BJ)": 5.1}, {"member": "Ce", "note": "[Ce(H₂O)₈]³⁺ + C₂H₃O₂⁻ ⇌ [Ce(C₂H₃O₂)(H₂O)₇]²⁺ + H₂O.", "ωB97M-V": 7.8, "PBE0-D3(BJ)": 6.9, "r²SCAN-D4": 8.2, "LC-ωPBE-D3(BJ)": 6.9}, {"member": "Ir", "note": "[Ir(H₂O)₆]³⁺ + C₂H₃O₂⁻ ⇌ [Ir(C₂H₃O₂)(H₂O)₅]²⁺ + H₂O.", "ωB97M-V": 16.8, "PBE0-D3(BJ)": 18.0, "r²SCAN-D4": 19.0, "LC-ωPBE-D3(BJ)": 16.8, "CCSD(T)": 18.2}, {"member": "Au", "note": "[Au(H₂O)₄]³⁺ + C₂H₃O₂⁻ ⇌ [Au(C₂H₄O₂)(OH)(H₂O)₂]²⁺ + H₂O.", "ωB97M-V": 27.3, "PBE0-D3(BJ)": 29.1, "r²SCAN-D4": 30.2, "LC-ωPBE-D3(BJ)": 27.2, "CCSD(T)": 29.6}, {"member": "Bi", "note": "[Bi(H₂O)₈]³⁺ + C₂H₃O₂⁻ ⇌ [Bi(C₂H₃O₂)(H₂O)₆]²⁺ + 2 H₂O. Its record lists a doubt.", "ωB97M-V": 12.3, "PBE0-D3(BJ)": 12.3, "r²SCAN-D4": 12.6, "LC-ωPBE-D3(BJ)": 12.4, "CCSD(T)": 14.7}], "agreement": {"margin": 0.5, "all methods": {"on_each_member's_sign": {"agree": 18, "disagree": 0}, "on_each_pair's_order": {"agree": 136, "disagree": 3, "too_close_to_tell": 14}}, "PBE0-D3(BJ) against ωB97M-V": {"on_each_member's_sign": {"agree": 18, "disagree": 0}, "on_each_pair's_order": {"agree": 140, "disagree": 0, "too_close_to_tell": 13}, "mean_difference": 0.683, "mean_absolute_difference_as_percent_of_the_mean_size": 5.8, "mean_absolute_difference_in_changes_between_members_as_percent_of_their_mean_size": 14.8}, "r²SCAN-D4 against ωB97M-V": {"on_each_member's_sign": {"agree": 18, "disagree": 0}, "on_each_pair's_order": {"agree": 142, "disagree": 0, "too_close_to_tell": 11}, "mean_difference": 1.56, "mean_absolute_difference_as_percent_of_the_mean_size": 10.7, "mean_absolute_difference_in_changes_between_members_as_percent_of_their_mean_size": 19.2}, "LC-ωPBE-D3(BJ) against ωB97M-V": {"on_each_member's_sign": {"agree": 18, "disagree": 0}, "on_each_pair's_order": {"agree": 140, "disagree": 0, "too_close_to_tell": 13}, "mean_difference": -0.0444, "mean_absolute_difference_as_percent_of_the_mean_size": 1.7, "mean_absolute_difference_in_changes_between_members_as_percent_of_their_mean_size": 7.3}, "CCSD(T) against ωB97M-V": {"on_each_member's_sign": {"agree": 9, "disagree": 0}, "on_each_pair's_order": {"agree": 30, "disagree": 1, "too_close_to_tell": 5}, "mean_difference": 1.39, "mean_absolute_difference_as_percent_of_the_mean_size": 8.9, "mean_absolute_difference_in_changes_between_members_as_percent_of_their_mean_size": 16.2}}}, {"quantity": "the product's shortest bond from the centre to that ligand, in Å", "methods_and_checks": ["B3LYP-D4 in C-PCM water, with no outer waters. Each species' form was chosen by ωB97M-V, allowing for outer waters, and so needn't be its lowest without them, or in another method."], "members": [{"member": "Al", "note": "In [Al(C₂H₃O₂)(H₂O)₅]²⁺.", "B3LYP-D4": 1.843}, {"member": "Ti", "note": "In [Ti(C₂H₃O₂)(H₂O)₅]²⁺.", "B3LYP-D4": 2.128}, {"member": "V", "note": "In [V(C₂H₄O₂)(OH)(H₂O)₄]²⁺.", "B3LYP-D4": 2.038}, {"member": "Cr", "note": "In [Cr(C₂H₃O₂)(H₂O)₅]²⁺.", "B3LYP-D4": 1.92}, {"member": "Mn", "note": "In [Mn(C₂H₃O₂)(H₂O)₅]²⁺.", "B3LYP-D4": 1.858}, {"member": "Fe", "note": "In [Fe(C₂H₃O₂)(H₂O)₅]²⁺.", "B3LYP-D4": 1.904}, {"member": "Co", "note": "In [Co(C₂H₃O₂)(H₂O)₅]²⁺.", "B3LYP-D4": 1.874}, {"member": "Ga", "note": "In [Ga(C₂H₃O₂)(H₂O)₅]²⁺.", "B3LYP-D4": 1.931}, {"member": "Y", "note": "In [Y(C₂H₃O₂)(H₂O)₆]²⁺.", "B3LYP-D4": 2.367}, {"member": "Mo", "note": "In [Mo(C₂H₃O₂)(H₂O)₅]²⁺.", "B3LYP-D4": 2.056}, {"member": "Ru", "note": "In [Ru(C₂H₃O₂)(H₂O)₅]²⁺.", "B3LYP-D4": 1.982}, {"member": "Rh", "note": "In [Rh(C₂H₃O₂)(H₂O)₅]²⁺.", "B3LYP-D4": 1.996}, {"member": "In", "note": "In [In(C₂H₃O₂)(H₂O)₅]²⁺.", "B3LYP-D4": 2.124}, {"member": "La", "note": "In [La(C₂H₃O₂)(H₂O)₈]²⁺.", "B3LYP-D4": 2.588}, {"member": "Ce", "note": "In [Ce(C₂H₃O₂)(H₂O)₇]²⁺.", "B3LYP-D4": 2.533}, {"member": "Ir", "note": "In [Ir(C₂H₃O₂)(H₂O)₅]²⁺.", "B3LYP-D4": 2.021}, {"member": "Au", "note": "In [Au(C₂H₄O₂)(OH)(H₂O)₂]²⁺.", "B3LYP-D4": 1.997}, {"member": "Bi", "note": "In [Bi(C₂H₃O₂)(H₂O)₆]²⁺.", "B3LYP-D4": 2.41}]}]}